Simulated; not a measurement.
{"formula": "La5BiSb4", "space_group": "Immm", "property": "relaxed structure and formation energy", "method": {"name": "r²SCAN+rVV10", "program": "dft"}, "notes": ["A learned potential took the relaxation's first steps, and DFT finished it. No distortion of lower symmetry was looked for, except any that an order of spins or orbitals brings, so the crystal may be unstable against one.", "The values with spin–orbit coupling rest on a further run, with no atom moved. All the others leave it out.", "The hull is built from a list of measured and predicted phases of these elements, in the same method. Most of those were relaxed by a learned potential and then loosely by DFT, which in a few left the potential's cell as it was.", "Without spin–orbit coupling, which lowers free atoms of Tl, Pb, Bi and Po, the cohesive energy is too high.", "The states at the Fermi level are averaged over about 0.1 eV.", "A label such as La1 counts that element's sites, in the structure's order.", "The formation energy is relative to double hcp La, rhombohedral Bi and rhombohedral Sb."], "values": {"formation_energy_eV_per_atom": -1.476, "energy_above_hull_meV_per_atom": 1, "cohesive_energy_eV_per_atom": 4.96, "band_gap_eV": 0.0, "states_at_fermi_level_per_eV_per_atom": 0.08, "unenhanced_sommerfeld_coefficient_mJ_per_K2_per_mol_of_atoms": 0.18, "density_g_per_cm3": 6.57, "volume_Å3_per_atom": 35.12, "magnetic_order": "none", "formation_energy_with_spin_orbit_eV_per_atom": -1.48, "band_gap_with_spin_orbit_eV": 0.0, "states_at_fermi_level_with_spin_orbit_per_eV_per_atom": 0.11, "dimensions_of_bonding": 3, "is_polar": false, "nearest_neighbours_Å": {"La–Sb": 3.26, "La–Bi": 3.27}, "neighbours": {"La1": "2 Bi at 3.27 Å and 4 Sb at 3.28 Å", "La2": "6 Sb at 3.27 Å [octahedron]", "La3": "4 Sb (2 at 3.26 and 2 at 3.27 Å) and 2 Bi at 3.30 Å", "Bi": "6 La (2 at 3.27 and 4 at 3.30 Å) [octahedron]", "Sb1": "6 La (4 at 3.27 and 2 at 3.28 Å) [octahedron]", "Sb2": "6 La (2 at 3.26 and 4 at 3.27 Å) [octahedron]"}, "lowest_mixture_of_other_formulas": [{"formula": "LaSb", "space_group": "Fm-3m", "share_of_atoms": 0.8, "formation_energy_eV_per_atom": -1.52, "structure_is_from": "the Materials Project"}, {"formula": "LaBi", "space_group": "Fm-3m", "share_of_atoms": 0.2, "formation_energy_eV_per_atom": -1.305, "structure_is_from": "the Materials Project"}], "energy_above_that_mixture_meV_per_atom": 1}, "structure": {"cell": {"a": 4.631, "b": 6.549, "c": 23.159}, "sites": [["La", "2a", 0, 0, 0], ["La", "4i", 0, 0, 0.1997], ["La", "4i", 0, 0, 0.3982], ["Bi", "2d", 0.5, 0, 0.5], ["Sb", "4j", 0.5, 0, 0.1], ["Sb", "4j", 0.5, 0, 0.2993]], "relaxed_in": "r²SCAN+rVV10", "before_relaxation": {"source": "a calculated one from the Alexandria database", "space_group": "Immm", "cell": {"a": 4.645, "b": 6.562, "c": 23.203}, "sites": [["La", "2a", 0, 0, 0], ["La", "4i", 0, 0, 0.1996], ["La", "4i", 0, 0, 0.3979], ["Bi", "2d", 0.5, 0, 0.5], ["Sb", "4j", 0.5, 0, 0.1], ["Sb", "4j", 0.5, 0, 0.2992]]}}, "notes_on_the_results": {"notes": ["Another structure of this formula, one built by analogy with a form of Ce₅BiSb₄, in space group R-3m, is level with the crystal, and has nearly the same volume.", "No lower state came from starting with parallel spins.", "It has no gap, as the valence and conduction bands overlap, by at least 0.23 eV.", "With spin–orbit coupling it has no gap, as the valence and conduction bands overlap by at least 0.49 eV. Without it there is none, as they overlap by at least 0.23 eV. The two overlaps come from different k-points, so a change in them needn't all be the coupling's."], "on_the_method": {"known_error": "On compounds with a large volume per atom in our tests, it missed measured formation enthalpies by 0.06 eV per atom and volumes by 1.7% on average. Its competing phases and elements may have used any of our builds. Put on one zero, their energies agreed within 0.13 meV per atom in nine of ten, but about one magnetic run in fifty ended in another state."}}, "run_times": {"relaxation_and_ground_state": ["The learned potential PET-MAD, first guess at the structure, which DFT may not use (10 atoms): 13 s on 4 vCPUs (AMD EPYC).", "r²SCAN+rVV10 single point, 2 runs (10 atoms): 13 s (25 k-points, spin-polarised) and 13 s (96 k-points, light settings) on 4 vCPUs (AMD EPYC).", "r²SCAN+rVV10 single point, 2 runs (10 atoms, 96 k-points, spin-polarised, light settings): 8 to 9 s each on 16 vCPUs (AMD EPYC).", "r²SCAN+rVV10 relaxation, 2 runs (10 atoms): 12 s (288 k-points, 2 steps) and 15 s (120 k-points, 5 steps) on 16 vCPUs (AMD EPYC).", "r²SCAN+rVV10 single point with band energies, 2 runs (10 atoms, 120 k-points): 16 s (bands at 117 k-points) and 33 s (bands at 428 k-points) on 16 vCPUs (AMD EPYC).", "r²SCAN+rVV10 single point with band energies (10 atoms, 120 k-points, bands at 13 k-points): 20 s on 4 vCPUs (AMD EPYC).", "r²SCAN+rVV10 single point with density of states (10 atoms, 64 k-points, 512-point k-mesh for the density of states): 13 s on 16 vCPUs (AMD EPYC).", "r²SCAN+rVV10+SOC single point with density of states (10 atoms, 64 k-points, 512-point k-mesh for the density of states): 45 s on 16 vCPUs (AMD EPYC).", "r²SCAN+rVV10+SOC single point with band energies (10 atoms, 64 k-points, bands at 10 k-points): 21 s on 16 vCPUs (AMD EPYC).", "Together these used 50 vCPU-minutes."]}}